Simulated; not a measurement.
{"title": "AlCl₃ leaving (*Cl)₂(*O)₃AlCl, on bare α-Al₂O₃(0001) (after 3 HCl)", "sort": "desorption of a product", "process": "chemical etching, by neutral molecules or atoms in a vacuum, with no ions, light or solvent", "equation": "(*Cl)₂(*O)₃AlCl → the surface without it + AlCl₃(g)", "notation": "A star marks an atom that is bound to the rest of the solid, a dot a dangling bond, and (g) one molecule or atom in the gas.", "surface": "bare α-Al₂O₃(0001). The surface had already been through *Al + *O + HCl(g) → *Al–Cl + *O–H. Then came *AlCl + *O + HCl(g) → *AlCl–Cl + *O–H. Then came *AlCl₂ + *O + HCl(g) → *AlCl₂–Cl + *O–H. Each earlier step gave the lowest such product that a search found, whatever its barrier. A freer search of one of those steps ended with another bond broken, and the search for this step didn't start from that form, whatever its energy.", "series": [{"series": "A surface atom desorbs with its end groups (the earlier steps: 3 × HCl on one cation; what leaves with it: Cl₃)", "what_changes": "the surface and its site", "here": "bare α-Al₂O₃(0001); Al"}, {"series": "A surface atom desorbs with its end groups (the surface: bare α-Al₂O₃(0001); the earlier steps: 3 × HX on one Al; what leaves with it: X₃; the atom: Al)", "what_changes": "the halogen X", "here": "Cl"}], "method": {"slab": "The slab was cut from the bulk crystal, with 4 Al–O₃–Al layers, of which the lowest is held. Its back is bare and relaxed. For this record DFT relaxed all but the 35 held atoms of the slab's 146 (Al₅₆H₃O₈₄Cl₃), in a periodic cell of 12.58 by 12.58 Å at 120° (1.37 nm²) that is 22.5 Å high.", "dft": "Plane-wave PAW DFT, with a cutoff of 540 eV (around which the plane waves fade out), the Γ point alone, Gaussian smearing of 0.01 eV and a dipole correction. Each gas is one molecule in a box, at the same cutoff. Structures were converged on r²SCAN+rVV10's own forces, to 0.03 eV/Å unless a doubt says otherwise, by our optimiser, in which a learned potential only chooses the next point. Each energy is then a single point with a search for lower electronic states, magnetic ones included. The values in HSE06-D3(BJ), rev-vdW-DF2, RPBE and ωB97M-V are such single points on r²SCAN+rVV10's structures, and not those methods' own minima or saddles. RPBE has no dispersion term, so can put a state that dispersion binds, as it does a large adsorbed molecule, far too high.", "search": "Paths were searched with the potential PET-MAD (PET-MAD-S 1.6, learned from r²SCAN without spin), with D3(BJ) added. From 1 choice of reacting atoms it relaxed 101 poses with the bonds half made, tried to climb from 8 of them to saddles, and drove the bonds from 10 other starts, and found 17 paths, repeats included. 5 of the lowest paths were then tried in DFT. The record gives the lowest, preferring those without side reactions. Each saddle has a negative curvature in DFT, and was followed down on both sides. A lower path, or another reaction altogether, may exist. Beside those counts, a second search from 27 new starts, with another learned potential, offered DFT two further paths. The lowest product was also sought by a second search, from new starts.", "zero_point_terms": "They are harmonic, from the vibrations of 17 atoms at and around the reacting bonds, with all the others held.", "warnings": "The optimiser's points go through the program's interface for dynamics, which can warn of a trajectory's energy whenever the search jumps to an unrelated structure. A real change of electronic state at a given structure shows against its single point, and is then listed as a doubt."}, "known_errors": ["This sort of step hasn't been checked against measurements. Where 17 saddles from the same search were set against experiments, mostly for small molecules on silicon and metals, r²SCAN+rVV10's energy from the gas was off by 0.38 eV on average (70% of their mean size), and too low in 16.", "In a random 44 steps with a whole barrier, a harder search from another seed moved that by a mean 0.04 eV (3%), and lowered no highest saddle by over 0.05 eV, but in two it found only a barrier 0.3 or 0.5 eV (5 or 48%) higher. Of eight with a partial or stray path, it lowered one by 1.05 eV (75% of those barriers' mean). Of 11 with no barrier, it gave a saddle in one. ", "Energies are electronic ones, extrapolated to no smearing, with no zero-point, thermal or entropy terms and no spin–orbit coupling. They hold for this slab and coverage, and the slab's size wasn't varied for this case.", "A surface that earlier steps prepared may not be in its lowest form. "], "reacting_bonds": {"mechanism_searched": "The reacting Al atom and its Cl₃ are drawn away from every atom that holds them. They may rest on others before they desorb.", "site_and_mechanism": "directly", "bonds_to_break": ["Al134–O118", "Al134–O125", "Al134–O132", "Cl141–Al139", "Cl143–Al138"]}, "outcome": "One saddle was found on the path. After that the atoms had to be dragged into the product's bonding, and fell out of it when they were let go, so the path's end is no minimum. The path's end lies 3.19 eV above the saddle, so the whole step needs more than its barrier. The step's largest rise is from the surface before the step to the products apart.", "values": [{"quantity": "barrier, for a part of the step", "definition": "The energy of the saddle less that of the surface before the step.", "eV": {"r²SCAN+rVV10": 2.45, "HSE06-D3(BJ)": 2.48, "rev-vdW-DF2": 2.3, "RPBE": 2.29, "ωB97M-V": 2.44}, "agreement": "The slab's 4 methods with dispersion span 0.18 eV, or 7% of r²SCAN+rVV10's value.", "zero_point_term_to_add_eV": {"r²SCAN+rVV10": -0.01}}, {"quantity": "largest rise", "definition": "Each method's own largest rise from one state to a later one, between the reactants and the products, among the states that it calculated. In r²SCAN+rVV10 it's from the surface before the step to the products apart.", "eV": {"r²SCAN+rVV10": 5.92, "HSE06-D3(BJ)": 6.13, "rev-vdW-DF2": 5.5, "RPBE": 4.36, "ωB97M-V": 5.97}, "agreement": "The slab's 4 methods with dispersion span 0.63 eV, or 11% of r²SCAN+rVV10's value.", "zero_point_term_to_add_eV": {"r²SCAN+rVV10": -0.04}}, {"quantity": "reaction energy", "definition": "The energy of the products apart less that of the surface before the step. It's negative where the step releases energy. The surface after is the lowest of 2 relaxed forms.", "eV": {"r²SCAN+rVV10": 5.92, "HSE06-D3(BJ)": 6.13, "rev-vdW-DF2": 5.5, "RPBE": 4.36, "ωB97M-V": 5.97}, "agreement": "The slab's 4 methods with dispersion agree on the sign, and span 0.63 eV, or 11% of r²SCAN+rVV10's value. RPBE, without dispersion, has the same sign as r²SCAN+rVV10.", "zero_point_term_to_add_eV": {"r²SCAN+rVV10": -0.04}}], "notes": ["Where two minima follow each other on the path, the saddle between them wasn't located. They can differ in conformation or in bonding.", "A separate search over sites and conformers found no product of this equation alone that lies more than 0.05 eV below this path's.", "No rate is given, since the barrier or the vibrations that were calculated don't support one."], "states": {"about": "All of these are r²SCAN+rVV10's, unless a key names another method. An atom's number is its place in the cell, and a bonded neighbour is any atom within about 1.3 times the sum of the covalent radii, which at a saddle can be a mere contact. Energies count from the surface before the step, with any arriving gas far away. An imaginary wavenumber is from DFT's curvature along a direction that the optimiser's model gave, so its size is a lower limit. A slab's gap and edges are those of the whole thin slab at its k-points, surface states and underside included, so they aren't the material's own. Where a molecule has no bound empty level, its LUMO is a state of its box. The dipole is the whole cell's, and is positive where its positive end is on top.", "in_order": [{"state": "the surface before the step", "is": "a minimum", "energy_eV": 0.0, "lengths_Å": {"Al134–O118": 1.89, "Al134–O125": 2.06, "Al134–O132": 1.79, "Cl141–Al139": 2.17, "Cl143–Al138": 2.22}, "bonded_neighbours_Å": {"O118": "Al139 1.81, Al107 1.84, Al134 1.89, Al104 2.04", "O125": "Al138 1.79, Al111 1.83, Al104 2.00, Al134 2.06", "O132": "Al106 1.75, Al134 1.79, Al104 1.91", "Al134": "O132 1.79, O118 1.89, O125 2.06, Cl145 2.18, Cl143 2.46, Cl141 2.62", "Al138": "O129 1.72, O117 1.72, O125 1.79, Cl143 2.22", "Al139": "O126 1.72, O130 1.72, O118 1.81, Cl141 2.17", "Cl141": "Al139 2.17, Al134 2.62", "Cl143": "Al138 2.22, Al134 2.46"}, "bader_charges_e": {"O118": -1.74, "O125": -1.74, "O132": -1.7, "Al134": 2.54, "Al138": 2.56, "Al139": 2.56, "Cl141": -0.84, "Cl143": -0.84}, "gap_eV": {"r²SCAN+rVV10": 5.03, "HSE06-D3(BJ)": 5.73}, "band_edges_from_the_vacuum_eV": {"r²SCAN+rVV10": {"highest_filled": -7.42, "lowest_empty": -2.4}, "HSE06-D3(BJ)": {"highest_filled": -8.08, "lowest_empty": -2.35}}, "dipole_e_Å": -0.9}, {"state": "the path's start", "is": "a minimum", "energy_eV": 0.0, "lengths_Å": {"Al134–O118": 1.89, "Al134–O125": 2.07, "Al134–O132": 1.79, "Cl141–Al139": 2.17, "Cl143–Al138": 2.22}}, {"state": "the saddle", "is": "a saddle", "energy_eV": 2.45, "lengths_Å": {"Al134–O118": 2.79, "Al134–O125": 3.14, "Al134–O132": 1.77, "Cl141–Al139": 3.26, "Cl143–Al138": 4.03}, "imaginary_wavenumber_per_cm": 73, "bonded_neighbours_Å": {"O118": "Al139 1.70, Al107 1.80, Al104 1.88", "O125": "Al138 1.69, Al111 1.78, Al104 1.87", "O132": "Al134 1.77, Al106 1.78, Al104 1.93", "Al134": "O132 1.77, Cl145 2.17, Cl143 2.18, Cl141 2.19", "Al138": "O125 1.69, O129 1.69, O117 1.69", "Al139": "O130 1.70, O118 1.70, O126 1.70", "Cl141": "Al134 2.19", "Cl143": "Al134 2.18"}, "bader_charges_e": {"O118": -1.72, "O125": -1.72, "O132": -1.71, "Al134": 2.51, "Al138": 2.55, "Al139": 2.55, "Cl141": -0.84, "Cl143": -0.82}, "gap_eV": {"r²SCAN+rVV10": 4.95, "HSE06-D3(BJ)": 5.68}, "dipole_e_Å": -1.02}, {"state": "intermediate 1", "is": "a minimum", "energy_eV": 1.5, "lengths_Å": {"Al134–O118": 3.1, "Al134–O125": 3.11, "Al134–O132": 1.74, "Cl141–Al139": 4.89, "Cl143–Al138": 4.61}, "other_bonds_since_the_reactants": "Al138–Cl141 formed"}, {"state": "the path's end", "is": "no minimum, but the point to which the atoms were dragged", "energy_eV": 5.64, "lengths_Å": {"Al134–O118": 5.14, "Al134–O125": 4.93, "Al134–O132": 4.53, "Cl141–Al139": 5.87, "Cl143–Al138": 5.8}}, {"state": "the surface after the step", "is": "a minimum", "bonded_neighbours_Å": {"O118": "Al139 1.68, Al107 1.79, Al104 1.86", "O125": "Al138 1.69, Al111 1.80, Al104 1.90", "O132": "Al106 1.72, Al104 1.81", "Al138": "O125 1.69, O117 1.69, O129 1.69", "Al139": "O118 1.68, O126 1.68, O130 1.69"}, "bader_charges_e": {"O118": -1.71, "O125": -1.72, "O132": -1.64, "Al138": 2.55, "Al139": 2.55}, "gap_eV": {"r²SCAN+rVV10": 4.19, "HSE06-D3(BJ)": 5.06}, "band_edges_from_the_vacuum_eV": {"r²SCAN+rVV10": {"highest_filled": -5.78, "lowest_empty": -1.59}, "HSE06-D3(BJ)": {"highest_filled": -6.57, "lowest_empty": -1.51}}, "dipole_e_Å": -0.27}, {"state": "the leaving gas", "is": "a molecule of AlCl₃", "bonded_neighbours_Å": {"Al134": "Cl141 2.07, Cl145 2.07, Cl143 2.07", "Cl141": "Al134 2.07", "Cl143": "Al134 2.07"}, "bader_charges_e": {"Al134": 2.44, "Cl141": -0.81, "Cl143": -0.81}, "homo_lumo_gap_eV": {"r²SCAN+rVV10": 6.52, "HSE06-D3(BJ)": 7.15}}]}, "structures": {"about": "Positions in Å of the reacting groups and the atoms that hold them, with the vacuum along +z. The minima and saddles are r²SCAN+rVV10's. The slab is periodic in its plane, so two bonded atoms may be printed a cell apart.", "the path's start": "Al104 -1.78 2.06 11.28; Al106 -0.09 0.06 11.77; Al107 -0.91 4.63 11.75; Al111 -4.47 1.58 11.76; O117 -1.18 -1.10 12.55; O118 -2.05 3.51 12.68; O125 -2.93 1.18 12.66; O126 -3.86 5.74 12.62; O129 -3.96 -1.54 12.64; O130 -4.88 3.11 12.53; O132 -0.50 1.55 12.60; Al134 -1.58 2.15 13.89; Al138 -2.68 -0.52 13.18; Al139 -3.66 4.13 13.20; Cl141 -3.42 3.43 15.24; Cl143 -2.17 0.16 15.22; Cl145 -0.12 2.93 15.31", "the saddle": "Al104 -1.80 2.09 11.45; Al106 -0.06 0.07 11.78; Al107 -0.88 4.63 11.74; Al111 -4.50 1.55 11.73; O117 -1.15 -1.10 12.61; O118 -2.01 3.54 12.63; O125 -2.97 1.10 12.52; O126 -3.85 5.73 12.64; O129 -4.00 -1.59 12.63; O130 -4.89 3.07 12.61; O132 -0.45 1.54 12.72; Al134 -0.63 1.92 14.43; Al138 -2.72 -0.52 12.89; Al139 -3.58 4.08 12.98; Cl141 -2.64 2.00 15.30; Cl143 0.37 0.23 15.38; Cl145 0.33 3.64 15.34", "the surface after the step": "Al104 -1.70 2.10 11.57; Al106 -0.04 0.11 11.79; Al107 -0.92 4.67 11.75; Al111 -4.47 1.56 11.76; O117 -1.11 -1.09 12.63; O118 -2.04 3.58 12.64; O125 -2.95 1.14 12.64; O126 -3.89 5.78 12.62; O129 -3.98 -1.59 12.63; O130 -4.92 3.07 12.63; O132 -0.27 1.62 12.57; Al138 -2.69 -0.51 12.81; Al139 -3.62 4.13 12.80"}, "run_times": ["search for the lowest product with the learned potential PET-MAD and D3(BJ), 6 runs (142 to 146 atoms): 406 to 879 s each on 16 vCPUs (AMD EPYC, Intel Xeon).", "r²SCAN+rVV10 relaxation, with the learned potential PET-MAD choosing the steps, 18 runs (140 to 146 atoms): 32 to 210 s each on 16 vCPUs (AMD EPYC, Intel Xeon).", "r²SCAN+rVV10 single point, with a search for lower electronic states, 23 runs (140 to 146 atoms): 41 to 107 s each on 16 vCPUs (AMD EPYC, Intel Xeon).", "r²SCAN+rVV10 relaxation of a molecule in the DFT code, with the learned potential PET-MAD choosing the steps, 3 runs (2 to 4 atoms): 11 to 23 s each on 8 vCPUs (AMD EPYC).", "r²SCAN+rVV10 single point of a molecule in the DFT code, with a search for lower electronic states, 3 runs (2 to 4 atoms): 15 to 20 s each on 8 vCPUs (AMD EPYC).", "relaxations with the learned potential PET-MAD and D3(BJ) (146 atoms): 455 s on 8 vCPUs (AMD EPYC).", "search for the step's paths with the learned potential PET-MAD and D3(BJ) (146 atoms): 2,900 s on 16 vCPUs (AMD EPYC).", "starts for a second search with the learned potential PET-MAD and D3(BJ) (146 atoms): 549 s on 8 vCPUs (AMD EPYC).", "searches for saddles and their ends with a learned potential, and not DFT (146 atoms): 30 s on one shared H100.", "single points on a second search's paths with the learned potential PET-MAD and D3(BJ) (146 atoms): 354 s on 4 vCPUs (AMD EPYC).", "r²SCAN+rVV10 search for saddles and their ends in the DFT code, with the learned potential PET-MAD choosing the steps (146 atoms): 1,471 s on 16 vCPUs (AMD EPYC).", "first guesses at the step's saddles with the learned potential PET-MAD and D3(BJ) (146 atoms): 461 s on 16 vCPUs (AMD EPYC).", "relaxations with a learned potential, and not DFT (142 atoms): 10 s on one shared H100.", "checks of the proposed structures with the learned potential PET-MAD and D3(BJ) (146 atoms): 53 s on 8 vCPUs (AMD EPYC).", "rev-vdW-DF2 single point of a molecule in the DFT code, with a search for lower electronic states (4 atoms): 15 s on 8 vCPUs (AMD EPYC).", "RPBE single point of a molecule in the DFT code, with a search for lower electronic states (4 atoms): 7 s on 8 vCPUs (AMD EPYC).", "HSE06-D3(BJ) single point of a molecule in the DFT code, with a search for lower electronic states (4 atoms): 14 s on 8 vCPUs (AMD EPYC).", "ωB97M-V single point of a molecule in the DFT code, with a search for lower electronic states (4 atoms): 34 s on 8 vCPUs (AMD EPYC).", "rev-vdW-DF2 single point, with a search for lower electronic states (146 atoms): 36 s on 16 vCPUs (AMD EPYC).", "RPBE single point, with a search for lower electronic states (146 atoms): 26 s on 16 vCPUs (AMD EPYC).", "HSE06-D3(BJ) single point, with a search for lower electronic states (146 atoms): 12 s on one H200.", "ωB97M-V single point, with a search for lower electronic states (146 atoms): 21 s on one H200.", "rev-vdW-DF2 single points on 2 structures in the DFT code, with a search for lower electronic states (146 atoms): 111 s on 16 vCPUs (Intel Xeon).", "RPBE single points on 2 structures in the DFT code, with a search for lower electronic states (146 atoms): 41 s on 16 vCPUs (AMD EPYC).", "HSE06-D3(BJ) single points on 2 structures in the DFT code, with a search for lower electronic states (146 atoms): 28 s on one H200.", "ωB97M-V single points on 2 structures in the DFT code, with a search for lower electronic states (146 atoms): 41 s on one H200.", "r²SCAN+rVV10 force constants by finite differences in the DFT code, 3 runs (142 to 146 atoms): 439 to 1,288 s each on 16 vCPUs (AMD EPYC, Intel Xeon).", "r²SCAN+rVV10 force constants by finite differences in the DFT code (4 atoms): 57 s on 8 vCPUs (AMD EPYC)."]}